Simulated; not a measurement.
{"formula": "Sc3AgZn8", "space_group": "P3m1", "property": "Bader charges", "method": {"name": "r²SCAN, with Bader's analysis of the density", "program": "our DFT code", "known_error": "In our tests on over 100 crystals, our DFT code's and VASP's mean charges of an element differed by 0.01 e in the median, and by about 0.3 e at most, in perchlorates, where our DFT code's match a calculation with all the electrons."}, "notes": ["Sites are numbered by element in the order of the structure's list, and are given only where an element's atoms differ by 0.05 e or more.", "A Bader charge is not an oxidation state: in a salt it's usually smaller, and in an alloy it also counts how the atoms share the space.", "Our own script averages the atoms' charges, and gives any maximum of the density on a bond between two like atoms of a non-metal or metalloid to those atoms.", "Electrons between the atoms, as in an electride, count as an atom's unless the density has a maximum there."], "structure": {"cell": {"a": 5.147, "c": 8.415}, "sites": [["Sc", "1a", 0, 0, 0], ["Sc", "1a", 0, 0, 0.3773], ["Sc", "1b", "1/3", "2/3", 0.5081], ["Ag", "1b", "1/3", "2/3", 0.8749], ["Zn", "1c", "2/3", "1/3", 0.4478], ["Zn", "1c", "2/3", "1/3", 0.9422], ["Zn", "3d", 0.4965, 0.5035, 0.1923], ["Zn", "3d", 0.837, 0.163, 0.6913]], "relaxed_in": "r²SCAN", "starting_structure": "a calculated one from the Alexandria database"}, "values": {"mean_charges_e": {"Sc": 1.47, "Ag": -0.44, "Zn": -0.5}, "charges_of_unlike_sites_e": {"Sc1": 1.51, "Sc2": 1.44, "Sc3": 1.47, "Zn1": -0.76, "Zn2": -0.3, "Zn3": -0.56, "Zn4": -0.41}, "mean_basin_volumes_Å3": {"Sc": 12.1, "Ag": 20.9, "Zn": 17.0}}, "ground_state": {"method": "r²SCAN", "program": "our DFT code", "energy_above_hull_meV_per_atom": 18, "magnetic_order": "none"}, "run_times": {"this_property": ["Our DFT code, r²SCAN single point with Bader charges (12 atoms, 576 k-points): 56 s on 4 vCPUs (AMD EPYC)."]}}